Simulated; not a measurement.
{"formula": "Ti4CN3", "space_group": "Pm-3m", "property": "electron–phonon coupling and superconductivity", "method": {"name": "Harmonic phonons and their coupling to the electrons by linear response in r²SCAN, without spin–orbit coupling, and then the isotropic Eliashberg equations, with an assumed μ* of 0.13, the conventional value (arXiv:cond-mat/9604124), which we take at the phonons' root mean square energy", "program": "dft", "known_error": "In our tests on 39 superconductors it gave 0.3 to 5.5 times the measured transition temperature, and typically 1.3 times, on 20 its λ was typically 1.5 times the value inferred from experiment, and a few metals that hardly superconduct, or don't, got transitions of up to 12 K."}, "notes": ["The mesh of phonons stands for a supercell 13 Å wide. The electrons' smearing of 0.4 eV, with which the phonons were calculated, can hide a weak charge-density wave.", "Our own script gets the gap at 0 K, which is Δ and not 2Δ, from the isotropic transition by Mitrović's fit, the coherence length from that gap, and the penetration depth from λ and the plasma energy, as means over directions for a crystal without defects."], "structure": {"cell": {"a": 4.254}, "sites": [["Ti", "1a", 0, 0, 0], ["Ti", "3c", 0, 0.5, 0.5], ["C", "1b", 0.5, 0.5, 0.5], ["N", "3d", 0.5, 0, 0]], "relaxed_in": "r²SCAN", "starting_structure": "an ordered model of a disordered alloy, made by putting other elements into a structure from the Materials Project or the Crystallography Open Database and relaxing it with the learned potential PET-OMat"}, "values": {"electron_phonon_coupling_lambda": 0.58, "lambda_by_the_element_that_moves": {"Ti": 0.42, "C": 0.04, "N": 0.13}, "three_lowest_branches_share_of_lambda_percent": 34, "most_strongly_coupled_share_of_the_zone_that_gives_half_of_lambda_percent": 38, "superconducting_temperature_K": 5.4, "superconducting_temperature_at_other_mu_star_K": {"0.10": 8.2, "0.16": 3.3}, "superconducting_temperature_anisotropic_K": 6.2, "superconducting_temperature_by_mcmillans_formula_K": 6.1, "superconducting_temperature_by_allen_and_dynes_formula_K": 6.3, "superconducting_gap_meV": 0.83, "gap_spread_percent": 51, "london_penetration_depth_nm": 38, "coherence_length_nm": 110, "sommerfeld_coefficient_with_phonon_enhancement_mJ_per_K2_per_mol_of_formula_units": 11, "states_of_both_spins_at_fermi_level_per_eV_per_atom": 0.36, "plasma_energy_eV": 6.5, "root_mean_square_fermi_speed_1e6_m_per_s": 0.66, "coupling_weighted_logarithmic_mean_phonon_energy_meV": 36, "coupling_weighted_root_mean_square_phonon_energy_meV": 45, "lambda_times_mean_square_phonon_energy_meV2": 1200, "phonon_energy_below_which_half_of_lambda_lies_meV": 33, "highest_phonon_energy_meV": 86}, "ground_state": {"method": "r²SCAN", "program": "dft", "energy_above_hull_meV_per_atom": 5, "magnetic_order": "none"}, "notes_on_the_results": {"notes": ["The anisotropic transition temperature is from equations that let the gap vary over the Fermi surface, and follow the density of states away from the Fermi level. At a quarter of that temperature, the middle 90% of the states at the Fermi level have gaps of 0.64 to 1.10 meV, a spread of 51% of their mean.", "With an eighth of the points on the mesh for the Fermi surface, λ comes out 12% higher, and the transition 2.7 K higher. That is usually mostly the coarser mesh's own error, and no error bar. The full mesh's density of states is within 3% of the converged one. The phonons' own mesh wasn't refined. The phonons were calculated directly at none of the wavevectors that would double the primitive cell, so an instability there could be missed."]}, "run_times": {"this_property": ["r²SCAN single point, 2 runs (8 atoms): 5 s (108 k-points) and 7 s (1,024 k-points) on 4 vCPUs (Intel Xeon).", "r²SCAN relaxation (8 atoms, 500 k-points, 2 steps): 6 s on 4 vCPUs (AMD EPYC).", "r²SCAN DFPT electron–phonon coupling with its ground state, Boltzmann resistivity and Eliashberg equations (8 atoms, 9×9×9 k-mesh, 3×3×3 q-mesh, 20×20×20 fine k- and q-mesh): 34 min on 16 vCPUs (AMD EPYC).", "Together these used 9.1 vCPU-hours."]}}